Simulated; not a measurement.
{"material": "amorphous SiO₂/largely crystalline HfO₂ with an oxide layer of 50% Ca and 50% La, at 3.6×10¹⁴ cations/cm²", "family": "thinner and thicker dipole layers between amorphous silica and largely crystalline hafnia", "design": {"dopant": "Ca", "codopant": "La", "share": 50, "cations": 4}, "added_cations_1e14_per_cm2": {"Ca": 1.81, "La": 1.81}, "method": "Learned potentials made this structure. NEP89 quenched the two films, and PET-MAD relaxed them, and then, with every mass set to 25 u, melted the middle of the stack at 5000 K, held it at 3200 K for 4.5 ps, cooled it to 1400 K in 9 ps and then to 100 K, and relaxed it. r²SCAN at 500 eV (PAW, Γ point, dipole correction) then relaxed it for up to 12 steps, towards 0.12 eV/Å. Atoms tagged 0 stayed where the potentials put them, and those tagged 2 moved as one body. The undoped stacks' and crystalline oxides' values were calculated beforehand in the DFT code, with the same PAW files. A threshold shift is the vacuum step of a blank, which is the same stack with a layer of HfO₂, less this stack's. The blank's layer has as many cations as this one. What HSE06 adds to the blank is taken from a blank with eight. No cell was tested for whether bonds still join the silica to the hafnia.", "check_against_measurements": "At this dose the method failed its check. With La, Al and Y, mean shifts from the blank were 0.165 V off, where predicting no shift gives 0.166, though the three came out in the measured order. From the stack with no layer, which wasn't the check's zero, they were 0.05 V off. The measured values were interpolated or scaled from other doses, and the other elements and quantities are unchecked at this one. No measured shift was compared for Ca. Measured with La alone, in other stacks: −55 mV for each 10¹⁴/cm² (Suarez-Segovia et al., IEEE Electron Device Letters), and −0.35 V from a cap of unknown dose (Sato et al., VLSI Symposium 2008).", "limits": "There is no silicon channel, gate metal or fixed charge, and the layer was put at the interface by hand. The potentials have no explicit long-range electrostatics. PET-MAD's energies favour large dipoles more than r²SCAN's do, so it probably exaggerates differences between layers. The slab's free faces can set its gap. The melt's height is fixed by an assumed volume for each oxide, which the added thickness mostly repeats.", "note": "This is one small glass. Its step scatters from glass to glass by 0.6 to 1.2 V, depending on the layer, so only the mean of many is a prediction. A state's shares are as the DFT code divides it among the atoms, and another division would give other shares.", "zero_of_the_shifts": "The blank only adds HfO₂ to HfO₂, which should shift nothing, yet its vacuum step lies 0.21 ± 0.05 V from that of the stack with no layer, for an unknown cause. So the zero of these shifts is unsure by about that much, and those from the blank were mostly more negative than the measured ones.", "threshold_shift_of_all_cells_V": {"mean": -0.35, "standard_error": 0.078, "cells": 127, "mean_from_the_stack_with_no_layer": -0.136}, "r2SCAN": {"vacuum_step_hafnia_less_silica_eV": -1.358, "slab_gap_eV": 4.051, "highest_filled_state_shares": {"O": 0.95, "Si": 0.0, "Hf": 0.03, "Ca": 0.01, "La": 0.0}, "lowest_empty_state_shares": {"O": 0.39, "Si": 0.0, "Hf": 0.61, "Ca": 0.0, "La": 0.0}, "threshold_shift_V": -0.889, "largest_force_left_eV_per_angstrom": 0.781, "dopants": {"Ca": {"effective_coordination_number": 4.44, "oxygen_bond_angstrom": 2.345, "share_of_its_oxygens_on_Si": 0.38, "share_of_its_oxygens_on_Hf": 0.75}, "La": {"effective_coordination_number": 4.04, "oxygen_bond_angstrom": 2.36, "share_of_its_oxygens_on_Si": 0.57, "share_of_its_oxygens_on_Hf": 0.43}}, "Si_O_Si_bridges": 42, "oxygens_on_one_Si": 14, "O_O_bonds": 0}, "structure_from_the_learned_potentials": {"cell_angstrom": [10.5, 10.5, 28.0], "elements": "O O O O Si Si O Si Si Si Si O O Si O O O O Si O O O Si O O O Si Si O Si Si Si Si O O O O Si O O O Si O Si O O O O Si O O O O O O Si Si O Si O O O O O Si O O O O Si O O Hf O O O O O O O O O O O O O O Hf O Hf O Hf O O Hf O O O O O Hf Hf O Hf O O O O O Hf O Hf Hf Hf O Hf O Hf O Hf O O O O O O Hf Hf Hf O Hf O O O Hf Hf Hf O O O O Hf Hf O O O O O Ca La Ca O La", "tags": "111001101011111101001001001001000101011101111011100000110100111010100101112111121122211222112212121121212222222112221212121211122212112121121112111111111", "positions_angstrom": [[1.572, 3.089, 10.651], [1.555, 0.509, 17.75], [1.653, 4.676, 16.214], [1.158, 9.436, 7.457], [10.282, 9.322, 8.263], [7.488, 4.718, 11.672], [3.254, 10.04, 13.772], [3.871, 9.848, 6.771], [0.87, 2.455, 11.994], [7.702, 5.45, 6.722], [4.158, 0.065, 9.644], [4.439, 7.103, 11.048], [4.312, 6.257, 15.77], [10.379, 5.124, 12.704], [3.102, 7.252, 13.306], [10.14, 1.518, 11.597], [6.388, 6.367, 6.523], [1.163, 9.644, 12.245], [8.786, 3.986, 9.116], [4.925, 8.612, 6.601], [0.532, 5.42, 11.24], [4.45, 1.598, 9.092], [5.206, 7.167, 7.284], [9.766, 7.921, 11.849], [5.641, 7.363, 8.849], [8.546, 9.056, 5.683], [3.074, 6.665, 11.821], [4.771, 2.083, 7.579], [7.656, 3.997, 5.988], [1.147, 4.544, 10.001], [1.164, 9.407, 5.845], [3.706, 4.853, 8.179], [9.131, 0.048, 6.086], [4.818, 4.944, 9.41], [3.899, 6.18, 7.244], [8.097, 3.698, 10.534], [9.299, 10.493, 7.716], [8.786, 1.081, 12.397], [7.193, 8.79, 11.836], [8.385, 2.094, 13.548], [9.624, 7.906, 7.802], [0.632, 8.521, 11.193], [3.655, 7.835, 17.353], [8.548, 8.601, 12.71], [5.586, 10.014, 10.161], [0.422, 7.996, 5.437], [3.221, 0.123, 10.969], [6.808, 5.952, 10.867], [5.458, 6.336, 10.073], [3.931, 3.467, 7.347], [6.352, 2.299, 7.447], [4.395, 0.877, 6.536], [0.125, 0.099, 5.379], [2.744, 9.601, 5.586], [8.324, 7.944, 14.134], [2.497, 0.01, 12.446], [9.46, 7.758, 6.167], [1.88, 7.502, 10.999], [7.792, 2.586, 6.793], [8.871, 6.288, 5.947], [7.682, 0.774, 11.24], [10.32, 4.414, 9.117], [8.742, 5.164, 12.591], [8.246, 1.367, 5.804], [6.458, 10.219, 11.526], [8.867, 2.793, 8.005], [2.09, 1.606, 12.691], [2.251, 5.004, 8.878], [7.91, 5.144, 8.328], [3.889, 6.027, 17.386], [3.472, 9.816, 8.359], [0.156, 9.273, 9.827], [3.493, 8.03, 15.01], [5.587, 10.134, 18.466], [1.404, 9.516, 22.618], [8.197, 5.96, 19.042], [2.682, 5.944, 18.682], [8.219, 2.267, 18.941], [0.088, 9.012, 18.441], [6.646, 6.018, 22.621], [6.381, 4.052, 12.624], [0.071, 5.445, 18.072], [1.718, 7.766, 20.801], [9.462, 9.521, 22.568], [9.458, 6.026, 22.575], [4.847, 2.426, 14.279], [2.855, 2.572, 19.002], [5.499, 0.769, 22.189], [4.249, 4.276, 20.608], [8.091, 6.022, 21.099], [0.264, 6.038, 13.947], [5.163, 8.226, 18.693], [4.248, 0.769, 20.603], [6.974, 4.271, 20.805], [8.96, 4.178, 18.196], [6.973, 0.77, 20.805], [5.223, 6.153, 18.42], [4.204, 6.028, 22.566], [3.117, 5.05, 11.868], [3.961, 4.31, 17.391], [5.502, 4.27, 22.192], [3.823, 0.897, 18.327], [6.972, 7.77, 20.807], [5.476, 4.058, 18.639], [1.722, 0.769, 20.801], [9.501, 0.77, 20.615], [9.46, 2.52, 22.57], [6.647, 9.52, 22.621], [1.719, 4.272, 20.795], [2.836, 9.518, 21.085], [4.205, 9.521, 22.558], [10.19, 0.815, 18.524], [1.843, 9.054, 17.638], [0.256, 0.768, 22.196], [9.5, 4.272, 20.616], [5.498, 7.769, 22.193], [1.583, 8.488, 15.745], [0.257, 4.269, 22.196], [9.075, 0.52, 16.946], [0.254, 7.767, 22.199], [3.229, 9.52, 19.068], [1.403, 6.015, 22.619], [8.217, 9.749, 19.033], [1.403, 2.522, 22.612], [6.911, 8.004, 17.674], [6.991, 4.118, 17.419], [7.147, 0.771, 17.901], [2.839, 6.02, 21.088], [8.089, 9.52, 21.097], [4.206, 2.521, 22.557], [1.756, 4.165, 18.088], [6.647, 2.52, 22.616], [6.594, 1.019, 15.961], [3.809, 0.324, 16.438], [8.091, 2.52, 21.095], [8.824, 7.812, 18.404], [2.838, 2.521, 21.083], [5.515, 2.087, 18.398], [0.14, 2.821, 18.312], [9.501, 7.767, 20.615], [9.12, 4.369, 16.101], [0.005, 5.735, 15.922], [4.98, 0.424, 14.784], [4.248, 7.768, 20.605], [9.389, 7.409, 16.538], [9.094, 10.126, 13.136], [5.625, 0.345, 12.744], [0.404, 3.6, 13.019], [9.802, 9.352, 15.32], [4.286, 3.12, 12.227], [6.771, 7.292, 15.578], [5.294, 8.865, 15.015], [7.074, 3.172, 14.95]]}, "structure_after_r2SCAN": {"cell_angstrom": [10.5, 10.5, 28.0], "elements": "O O O O Si Si O Si Si Si Si O O Si O O O O Si O O O Si O O O Si Si O Si Si Si Si O O O O Si O O O Si O Si O O O O Si O O O O O O Si Si O Si O O O O O Si O O O O Si O O Hf O O O O O O O O O O O O O O Hf O Hf O Hf O O Hf O O O O O Hf Hf O Hf O O O O O Hf O Hf Hf Hf O Hf O Hf O Hf O O O O O O Hf Hf Hf O Hf O O O Hf Hf Hf O O O O Hf Hf O O O O O Ca La Ca O La", "tags": "111001101011111101001001001001000101011101111011100000110100111010100101112111121122211222112212121121212222222112221212121211122212112121121112111111111", "positions_angstrom": [[1.562, 3.11, 10.631], [1.567, 1.053, 17.473], [2.174, 5.799, 16.356], [1.158, 9.436, 7.457], [10.282, 9.322, 8.263], [7.492, 4.772, 11.649], [3.251, 10.113, 13.685], [3.871, 9.848, 6.771], [0.822, 2.489, 11.949], [7.702, 5.45, 6.722], [4.126, 0.078, 9.63], [4.423, 7.09, 11.026], [4.481, 6.501, 15.507], [10.357, 5.149, 12.691], [3.021, 7.325, 13.187], [10.098, 1.579, 11.476], [6.388, 6.367, 6.523], [1.132, 9.625, 12.228], [8.786, 3.986, 9.116], [4.925, 8.612, 6.601], [0.441, 5.424, 11.196], [4.45, 1.598, 9.092], [5.206, 7.167, 7.284], [9.712, 7.928, 11.781], [5.641, 7.363, 8.849], [8.546, 9.056, 5.683], [3.013, 6.69, 11.732], [4.771, 2.083, 7.579], [7.656, 3.997, 5.988], [1.131, 4.564, 9.984], [1.164, 9.407, 5.845], [3.706, 4.853, 8.179], [9.131, 0.048, 6.086], [4.828, 4.938, 9.409], [3.899, 6.18, 7.244], [8.121, 3.73, 10.55], [9.299, 10.493, 7.716], [8.732, 1.142, 12.246], [7.146, 8.838, 11.782], [8.339, 2.144, 13.408], [9.624, 7.906, 7.802], [0.592, 8.524, 11.158], [3.546, 8.093, 17.061], [8.51, 8.641, 12.632], [5.53, 9.989, 10.132], [0.422, 7.996, 5.437], [3.159, 0.167, 10.922], [6.836, 6.01, 10.839], [5.459, 6.341, 10.065], [3.931, 3.467, 7.347], [6.352, 2.299, 7.447], [4.395, 0.877, 6.536], [0.125, 0.099, 5.379], [2.744, 9.601, 5.586], [8.293, 8.041, 14.074], [2.435, 0.039, 12.385], [9.46, 7.758, 6.167], [1.83, 7.507, 10.888], [7.792, 2.586, 6.793], [8.871, 6.288, 5.947], [7.63, 0.813, 11.101], [10.325, 4.402, 9.075], [8.707, 5.19, 12.641], [8.246, 1.367, 5.804], [6.422, 10.263, 11.458], [8.867, 2.793, 8.005], [2.002, 1.612, 12.668], [2.251, 5.004, 8.878], [7.91, 5.144, 8.328], [3.727, 6.265, 17.016], [3.472, 9.816, 8.359], [0.133, 9.323, 9.823], [3.512, 8.2, 14.808], [5.603, 10.467, 18.352], [1.459, 9.896, 22.39], [8.216, 6.324, 18.795], [2.816, 6.272, 18.718], [8.226, 2.71, 18.719], [0.166, 9.476, 18.057], [6.701, 6.398, 22.392], [6.328, 4.114, 12.54], [0.182, 5.859, 17.954], [1.773, 8.146, 20.573], [9.516, 9.901, 22.34], [9.513, 6.405, 22.347], [4.794, 2.53, 14.19], [2.86, 2.902, 18.825], [5.554, 1.148, 21.961], [4.304, 4.655, 20.38], [8.146, 6.401, 20.871], [0.36, 6.125, 13.836], [5.082, 8.538, 18.408], [4.303, 1.148, 20.375], [7.029, 4.65, 20.577], [9.07, 4.587, 17.903], [7.028, 1.149, 20.576], [5.197, 6.499, 18.015], [4.259, 6.408, 22.338], [3.011, 5.08, 11.778], [3.981, 4.557, 17.269], [5.557, 4.65, 21.964], [3.876, 1.267, 18.149], [7.027, 8.15, 20.579], [5.629, 4.498, 18.398], [1.776, 1.148, 20.573], [9.556, 1.149, 20.386], [9.515, 2.899, 22.342], [6.702, 9.9, 22.393], [1.774, 4.652, 20.567], [2.891, 9.897, 20.857], [4.26, 9.9, 22.33], [10.238, 1.23, 18.284], [1.932, 9.61, 17.196], [0.311, 1.148, 21.968], [9.555, 4.652, 20.388], [5.553, 8.149, 21.965], [1.457, 8.593, 15.499], [0.312, 4.648, 21.968], [9.063, 1.009, 16.737], [0.309, 8.146, 21.971], [3.203, 9.861, 18.815], [1.458, 6.394, 22.391], [8.292, 10.153, 18.811], [1.458, 2.901, 22.384], [6.93, 8.393, 17.52], [7.06, 4.503, 17.041], [7.154, 1.127, 17.78], [2.894, 6.399, 20.859], [8.143, 9.9, 20.869], [4.261, 2.9, 22.329], [1.854, 4.607, 18.121], [6.702, 2.899, 22.388], [6.537, 1.189, 15.842], [3.688, 0.267, 16.33], [8.146, 2.899, 20.867], [8.849, 8.212, 18.232], [2.893, 2.901, 20.855], [5.527, 2.49, 18.128], [0.209, 3.257, 18.109], [9.556, 8.146, 20.387], [9.424, 4.866, 15.931], [0.259, 6.372, 15.826], [4.977, 0.528, 14.69], [4.303, 8.148, 20.377], [9.39, 7.791, 16.393], [9.049, 10.191, 12.984], [5.603, 0.45, 12.656], [0.366, 3.618, 12.998], [9.602, 9.743, 15.205], [4.216, 3.164, 12.14], [6.739, 7.345, 15.544], [5.342, 9.015, 14.843], [7.074, 3.336, 14.781]]}, "run_times": ["melt and quench of 2 cells with the learned potential PET-MAD, 64 runs (153 atoms): 2,078 to 5,791 s each on 4 vCPUs (AMD EPYC, Intel Xeon).", "r²SCAN relaxation, 127 runs (153 atoms): 92 to 796 s each on 16 vCPUs (AMD EPYC, Intel Xeon).", "HSE06 single point, 4 runs (153 atoms): 467 to 1,190 s each on 16 vCPUs (AMD EPYC, Intel Xeon)."]}